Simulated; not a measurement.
{"formula": "SiSeS", "space_group": "Ima2", "property": "infrared spectrum", "method": {"name": "r²SCAN+rVV10, from the harmonic vibrations at Γ and the Born charges, with the response to a field in r²SCAN", "program": "dft", "known_error": "In our tests of r²SCAN on 200 measured infrared and Raman lines of 41 crystals, half of the frequencies were within 1.6% and nine in ten within 7%, soft ones worst, but no intensity was compared with a measurement."}, "notes": ["By symmetry, the optical modes are 3A2, seen in Raman spectra alone; and 4A1 + 3B1 + 5B2, seen in both Raman and infrared spectra.", "Only a few kinds of bond are examined in naming a mode's motion, so it may also stretch others.", "The lines are at their harmonic, transverse frequencies. Stability away from Γ wasn't calculated. Intensities are areas, averaged over directions and for a mole of the formula as it's written. A relative one has the largest as 100, and is null where symmetry forbids the line. Brackets give the direction of the field that is absorbed. Only the main shares of the kinetic energy are given.", "The remaining notes are on the crystal's structure and ground state.", "The gap in r²SCAN+rVV10 is typically 20 to 30% too narrow, by our tests."], "structure": {"cell": {"a": 5.672, "b": 5.731, "c": 9.7}, "sites": [["Si", "4a", 0, 0, 0], ["Se", "4b", 0.25, 0.2289, 0.1238], ["S", "4b", 0.25, 0.6974, 0.383]], "relaxed_in": "r²SCAN+rVV10", "starting_structure": "a calculated one from the Open Quantum Materials Database"}, "values": {"infrared_active_lines": 12, "strongest_line_cm-1": 451, "its_intensity_km_per_mol": 629, "total_intensity_km_per_mol": 1044, "highest_polar_longitudinal_frequency_cm-1": 592, "lines": [{"frequency_cm-1": 59, "symmetry": "B2 (∥ b)", "relative_intensity": 0, "raman_active": true, "kinetic_energy": "Se 68%, S 30%"}, {"frequency_cm-1": 101, "symmetry": "A1 (∥ c)", "relative_intensity": 0, "raman_active": true, "kinetic_energy": "Se 75%, S 20%"}, {"frequency_cm-1": 139, "symmetry": "A2", "relative_intensity": null, "raman_active": true, "kinetic_energy": "Se 68%, Si 22%"}, {"frequency_cm-1": 145, "symmetry": "B1 (∥ a)", "relative_intensity": 0, "raman_active": true, "kinetic_energy": "S 38%, Si 35%, Se 26%"}, {"frequency_cm-1": 151, "symmetry": "B2 (∥ b)", "relative_intensity": 0, "raman_active": true, "kinetic_energy": "S 64%, Se 32%"}, {"frequency_cm-1": 164, "symmetry": "A1 (∥ c)", "relative_intensity": 0, "raman_active": true, "kinetic_energy": "S 74%, Se 22%"}, {"frequency_cm-1": 272, "symmetry": "B2 (∥ b)", "relative_intensity": 0, "raman_active": true, "kinetic_energy": "S 45%, Se 31%, Si 24%"}, {"frequency_cm-1": 276, "symmetry": "A2", "relative_intensity": null, "raman_active": true, "kinetic_energy": "S 37%, Si 32%, Se 31%"}, {"frequency_cm-1": 321, "symmetry": "A1 (∥ c)", "relative_intensity": 0, "raman_active": true, "kinetic_energy": "S 44%, Se 43%"}, {"frequency_cm-1": 364, "symmetry": "B1 (∥ a)", "relative_intensity": 34, "raman_active": true, "kinetic_energy": "Si 81%, Se 17%", "motion": "stretches Si–Se"}, {"frequency_cm-1": 409, "symmetry": "A2", "relative_intensity": null, "raman_active": true, "kinetic_energy": "S 53%, Si 46%", "motion": "stretches Si–S"}, {"frequency_cm-1": 451, "symmetry": "B1 (∥ a)", "relative_intensity": 100, "raman_active": true, "kinetic_energy": "Si 64%, S 36%", "motion": "stretches Si–S"}, {"frequency_cm-1": 502, "symmetry": "B2 (∥ b)", "relative_intensity": 11, "raman_active": true, "kinetic_energy": "Si 81%", "motion": "stretches Si–Se"}, {"frequency_cm-1": 533, "symmetry": "A1 (∥ c)", "relative_intensity": 16, "raman_active": true, "kinetic_energy": "Si 58%, S 39%", "motion": "stretches Si–S"}, {"frequency_cm-1": 589, "symmetry": "B2 (∥ b)", "relative_intensity": 3, "raman_active": true, "kinetic_energy": "Si 68%, S 31%", "motion": "stretches Si–S"}]}, "ground_state": {"method": "r²SCAN+rVV10", "program": "dft", "energy_above_hull_meV_per_atom": 15, "magnetic_order": "none"}, "notes_on_the_results": {"notes": ["The Born charges, as means over directions and each element's atoms, are 2.37 for Si, −1.05 for Se and −1.32 for S. A line's dipole needn't follow from the mean Born charges, since their principal values run from 1.39 to 4.27 for Si, from −1.94 to −0.26 for Se and from −2.32 to −0.45 for S."]}, "run_times": {"this_property": ["r²SCAN+rVV10 finite-difference Γ-point phonons with their ground state (6 atoms, 5×5×5 k-mesh): 29 s on 16 vCPUs (AMD EPYC).", "r²SCAN DFPT permittivity and Born charges with their ground state (6 atoms, 5×5×5 k-mesh, further k-points of its own for the field's response): 8 s on 16 vCPUs (AMD EPYC).", "Together these used 9.9 vCPU-minutes."]}}